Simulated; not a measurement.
{"formula": "AuScSe2", "space_group": "R-3m", "property": "Mössbauer parameters", "of": {"nucleus": "197Au"}, "method": {"name": "r²SCAN+rVV10", "program": "dft", "known_error": "Those of linear gold(I) were 11 to 38% too small, and those of square-planar gold(III) up to 1.9 mm/s off, most of all where the measured one is near zero."}, "notes": ["Spin–orbit coupling is left out, which can move the gradients at and beside Au. In our tests it moved some heavy elements' by next to nothing, and Bi's in Bi₂Se₃ by over half.", "The remaining notes are on the crystal's structure and ground state.", "With spin–orbit coupling a gap in r²SCAN+rVV10 is usually too narrow, so it needn't be nearer the real one than the gap without."], "caution": "The crystal's structure or ground state is in some doubt; see the notes after the results.", "values": {"sites": {"Au": {"isomer_shift_mm_per_s": null, "quadrupole_splitting_mm_per_s": -4.31, "Vzz_1e21_V_per_m2": -40.6, "asymmetry": 0, "Vzz_axis": "along c (towards a neighbouring Se)"}}}, "structure": {"cell": {"a": 3.918, "c": 23.101}, "sites": [["Au", "3a", 0, 0, 0], ["Sc", "3b", 0, 0, 0.5], ["Se", "6c", 0, 0, 0.1038]], "relaxed_in": "r²SCAN+rVV10", "starting_structure": "a calculated one from the Alexandria database"}, "ground_state": {"method": "r²SCAN+rVV10", "program": "dft", "energy_above_hull_meV_per_atom": 106, "magnetic_order": "none"}, "notes_on_the_results": {"notes": ["The parameters are for atoms at rest. Velocities are for the γ ray of 77.3 keV. The splitting has the sign of eQVzz, for the ground level's tabulated quadrupole moment Q of +547 mb (Stone, IAEA, INDC(NDS)-0833, 2021).", "At Au the isomer shift comes out as +1.14 mm/s.", "By Löwdin's projections in the DFT code, Au's d orbitals hold 9.74 electrons, and dxy + dx²−y² − (dxz + dyz)/2 − dz² is +0.22, with z along the axis of Vzz. These counts move charge from anions to cations, so they compare only between sites with like neighbours, and to about 0.03 electron. A positive imbalance makes Vzz more positive, but uneven p orbitals, which aren't counted, often outweigh it.", "The isomer shift is against a source in Pt, from the density at the nucleus by a straight line that is fitted to the measured shifts of 12 sites. It misses those by nearly a fifth of their range, so the shift isn't given as a value.", "The remaining notes are on the crystal's structure and ground state.", "At its size, the gap in r²SCAN+rVV10 is typically 20 to 40% too narrow, by our tests, and can be under half the real one."]}, "run_times": {"this_property": ["r²SCAN+rVV10 single point with electric field gradients (4 atoms, 400 k-points): 9 s on 4 vCPUs (Intel Xeon).", "r²SCAN+rVV10 single point (4 atoms, 400 k-points): 10 s on 4 vCPUs (AMD EPYC).", "Together these used 76 vCPU-seconds."]}}